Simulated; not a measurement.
{"step": "Al(CH3)2Cl* → Al(CH3)Cl* + CH3*", "covered_by": "N(CH3)2*, 5 in the cell, or 3.6 a nm²", "face": "Al₃Ti(110)", "about": "Part of a network of reactions for the thermal atomic layer deposition of Al3Ti on itself. The slab was cut from the crystal at rev-vdW-DF2's lattice (a = 3.833, c = 8.610 Å), and is 8.1 Å thick, with its lowest 57% of atoms held and Al outermost. In rev-vdW-DF2 it had the lowest surface energy of 23 endings of 9 low-index faces that aren't polar, each in its smallest cell, at chemical potentials midway between those of the film's equilibria with its two neighbouring solids. In rev-vdW-DF2's tests of this slab with Cl, CO and an adatom, a finer k-mesh than the energies' moved an energy of adsorption by up to 0.03 eV (1.9%), a wider cell (where the site was the same) by 0.007 eV (0.5%), and more held layers by 0.07 eV (4.5%), where the percentages are of those energies' mean size.", "method": "Plane-wave PAW DFT in our DFT code. rev-vdW-DF2 made the structures and vibrations, from starts that learned potentials proposed, and r²SCAN+rVV10, optB88-vdW and RPBE are single points on those structures. optB88-vdW is close kin to rev-vdW-DF2, so their agreement shows little. RPBE has no dispersion, so it binds large fragments too weakly, to the slab and to each other. A star marks what is adsorbed. Energies are electronic, with no zero-point energy unless they say so. PET-MAD ran with D3 dispersion. The slab is Al66Ti18, with its lowest 48 atoms held, in a cell of 1.40 nm² by 25 Å, with a dipole correction. Its k-mesh is 2×2 shifted for structures and 3×3 shifted for energies, which are extrapolated from a Gaussian smearing of 0.2 eV. Each energy had a search for lower electronic states. rev-vdW-DF2's also tested for a magnet, and the other methods have spin only where it found one. In a bond or a structure the slab's atoms are marked (s) and the layer's (l), and z is from the slab's highest atom under the layer alone. Atoms count as bonded within 1.22 times the sum of their covalent radii plus 0.1 Å, and hollows of different stacking aren't told apart. Wavenumbers are with the slab held still, so by the reduced mass the stretch of a bond to one of its atoms is too low, by up to about half where that atom is much the lighter. The layer is held still too, so the stretch of a heavy atom's bond to one of its light atoms can be several times too low. The layer's copies are spectators, and whatever the equation names is added to them. Every structure has that same count, which stay whole on the slab but are arranged anew, and its energy is taken against the layer alone, as its own search arranged it, which needn't be the lowest way. What is added can squeeze the spectators into the rest of a small cell, which can cost more than on a wide face at this coverage. Only a metal atom that is added, bare or in a complex, may bond to spectators, and not if one of its ligands is their like. Any other bond to one counts as another species, and so as another step. Whether such a layer would form, or last at a process's temperature, isn't tested here. Each reactant and product is at its lowest found, in a cell of its own with the whole layer. But Al(CH3)2Cl* was sought by landing the free molecule, so a lower form may lie behind a barrier. A path may pass through such a form, and the values still count from the given one.", "the_layer_alone_in_rev-vdW-DF2": {"copies_by_their_bonds": {"N to 2 Al": 5}}, "search": "The learned potential PET-MAD began 18 scans and 40 guesses with the bonds half made, tried tops in 64 further arrangements of the spectators, and refined the lowest. DFT tried 4 of its lowest paths, and a lower one may exist. Moves between sites, of the spectators too, are taken to be faster than the step.", "known_errors": ["Against 15 barriers of small molecules on Ru, Rh, Ir and NiAl, derived from measurements (three are those of functionals that match molecular beams, one of them RPBE), the mean absolute error was 0.41 eV (46% of the mean size) in rev-vdW-DF2, 0.50 (55%) in r²SCAN+rVV10, 0.35 (39%) in optB88-vdW and 0.16 (18%) in RPBE. On average rev-vdW-DF2 put the 7 from the gas 0.56 eV (77%) too low, the 5 splittings on the surface 0.29 eV (31%) too low and the 3 recombinations 0.28 eV (22%) too high. In rev-vdW-DF2, 29 differences between them of over 0.2 eV (0.87 on average) were 58% off, and 86% had the right sign. So rev-vdW-DF2 missed our pass mark (0.2 eV and 25%, with differences under 50% off and 85% right in sign). RPBE met it. Trends between faces are barely tested. No measured case had a halogen, a precursor or a large ligand, or was on Mo or a silicide.", "In all 26 whole reactions that were checked against tabulated enthalpies (of metal halides, carbonyls and RuO₄), all four methods put the way from the gaseous precursor to the film too far uphill, by a mean 1.6 to 1.9 eV a molecule (47% to 57% of the mean size). Their spread doesn't show this error, and how it's shared among the steps is unknown.", "That check is of clean faces. Among spectators only two values were checked, water's binding among O on Ru and CO's barrier to burning among O on Rh (with 0.44 of a layer, against the measured 0.5), and the mean absolute error was 0.18 eV (20% of the mean size) in rev-vdW-DF2, 0.33 (37%) in r²SCAN+rVV10, 0.18 (21%) in optB88-vdW and 0.27 (30%) in RPBE. These are too few for a pass.", "A lower arrangement may exist. A fragment that is no step's reactant has seldom had such a start.", "Of 161 random states and tops on covered faces, a search twice as long from another seed found one lower by over 0.1 eV for 29 (18%), by 1.12 eV at most, and only a higher one for 25. It found one for 1 of the 2 that had none.", "In 14 random cases with no spin in the narrower cells, VASP's r²SCAN+rVV10 gave the saddles' heights over their two ends within 0.008 eV of this program's on average (1.0% of their mean size), and 0.04 eV at worst."], "outcome": "On the lowest proposed path DFT found no saddle, and its start relaxed straight to the products. The top is no stationary point: DFT relaxed it with its reacting coordinates held where PET-MAD's path was highest, and with springs on any other bond within the adsorbate that was about to part.", "top_above_the_reactants_eV": {"covered": {"rev-vdW-DF2": 0.21, "r²SCAN+rVV10": 0.12, "optB88-vdW": 0.29, "RPBE": 1.04, "range": "0.92 eV, 222% of their mean size (0.17 eV without RPBE)"}}, "top_above_the_free_molecule_eV": {"covered": {"rev-vdW-DF2": -0.33, "r²SCAN+rVV10": -0.48, "optB88-vdW": -0.42, "RPBE": 1.29, "range": "1.77 eV, 281% of their mean size (0.15 eV without RPBE)", "signs": "differ, but only by RPBE's"}}, "entrance": "PET-MAD pressed the molecule through the layer onto the slab and lifted it off in several ways, and DFT relaxed only the highest point of the lowest one or two, with the height of its centre held and springs that keep its bonds from stretching far, which can raise it. A point whose layer then moved by over 0.8 Å is passed over, so the easiest way in may be lower. It lay 5.2 Å from the slab, and at -0.25 eV against the free molecule in rev-vdW-DF2. So no clear barrier over the gas was seen, but the potential may hide one further in.", "rates": {"about": "By transition-state theory, at kT/h over the highest in free energy of the top and the two sides, with no tunnelling, diffusion or count of equivalent paths. Where two fragments meet, a constant is per site, and is to be multiplied by both coverages. The adsorbate's atoms vibrate harmonically on a rigid slab, with imaginary modes and those under 50 cm⁻¹ raised to that, which understates the entropy of what is loosely bound. They leave out the layer's own vibrations and the entropy of its arrangements. The products apart have no energy here, so no rise to them is counted.", "°C": [200, 300, 400], "forward": {"rev-vdW-DF2_zero_point_change_to_the_top_eV": 0.0, "rev-vdW-DF2_prefactor_over_the_top_at_300_°C_per_s": "2.8e+10", "log10_rate_constant_per_s": {"rev-vdW-DF2": [8.3, 8.6, 8.9], "r²SCAN+rVV10": [9.3, 9.4, 9.6], "optB88-vdW": [7.4, 7.9, 8.3], "RPBE": [-0.5, 1.4, 2.7], "range": [9.8, 8.0, 6.9], "range_without_RPBE": [1.9, 1.5, 1.3]}}, "from_the_gas": {"about": "Of an ideal gas that is trapped at every collision, and then either leaves or takes this step, on 15 sites a nm². It assumes a free way to where the path begins, which may be a ready hole in the layer, so the real chance may be orders of magnitude lower.", "collisions_per_site_and_s_at_10_Pa": [8400.0, 7600.0, 7000.0], "log10_chance_per_collision_if_the_way_in_is_free": {"rev-vdW-DF2": [-3.3, -3.8, -4.1], "r²SCAN+rVV10": [-1.8, -2.5, -3.0], "optB88-vdW": [-2.5, -3.1, -3.5], "RPBE": [-20.7, -18.1, -16.2], "range": [18.9, 15.6, 13.2], "range_without_RPBE": [1.5, 1.3, 1.1]}}}, "in_rev-vdW-DF2": {"apart": {"Al(CH3)2Cl*": "it lies clear of the slab", "CH3*": "C to 1 Al"}, "along_the_path": {"top": {"eV_against_the_top_on_the_structures_mesh": 0.0, "parting_Al1–C2_Å": 2.5, "bonded": "Al to 4 Al and 1 Ti; C to 1 Al; Cl to 1 Al"}, "after": {"eV_against_the_top_on_the_structures_mesh": -0.08, "parting_Al1–C2_Å": 3.03, "bonded": "Al to 4 Al and 1 Ti; C to 1 Al; Cl to 1 Al"}}, "at_the_top": {"bonds_to_the_slab_Å": {"Al1–Ti(s)": [2.72], "Al1–Al(s)": [2.72, 2.89, 3.01, 3.07], "C2–Al(s)": [2.12], "Cl10–Al(s)": [2.48]}, "own_bonds_Å": {"Al1–C2": 2.5, "Al1–C6": 1.99, "Al1–Cl10": 2.39}, "bader_charge_e": "not given, as its basins were doubtful", "work_function_eV": {"the_layer_alone": 3.06, "with_it": 3.55}, "wavenumbers_cm-1": "34i 76 104 125 140 166 174 202 213 245 265 288 375 539 580 619 633 673 1157 1168 1384 1392 1401 1410 2908 2922 2974 2979 3007 3020", "to_the_nearest_spectators_Å": ["H4–H(l) 2.10", "H5–H(l) 2.16", "H7–H(l) 2.20"], "structure_Å": "Al1 0.00 0.00 1.33; C2 -1.68 1.64 2.18; H3 -0.97 1.34 2.97; H4 -2.59 1.05 2.32; H5 -1.92 2.69 2.42; C6 1.33 0.46 2.74; H7 2.32 0.07 2.46; H8 1.06 0.05 3.72; H9 1.43 1.56 2.85; Cl10 -1.35 -1.67 2.37; Ti(s) -0.01 -0.16 -1.38; Al(s) 1.37 2.03 -0.21; Al(s) -1.43 -2.27 -0.03; Al(s) -1.43 1.96 0.10; Al(s) 1.33 -2.30 -0.22; H(l) -4.58 0.59 2.81; H(l) -0.93 4.56 2.88; H(l) 2.68 -1.71 3.69"}}, "notes": ["On the clean face's lowest proposed path DFT found no saddle, as it only falls towards the products, so there is no top to compare.", "Al(CH3)2Cl* is bound differently on the clean face (Al to 4 Al and 1 Ti; Cl to 2 Al), so the two faces' values are of unlike states.", "In RPBE the reactant lies above the free molecule at this structure, so barriers and rates from that state mean little there."], "doubts": ["Some of these results are doubtful; see the notes after them."], "notes_on_the_results": {"doubts": ["In rev-vdW-DF2 2 of 5 starts of Al(CH3)2Cl* didn't stay as they were. The lowest of those became Al(CH3)Cl* + CH3*, 0.15 eV above the given state, which may be short-lived.", "In rev-vdW-DF2 3 of 4 starts of Al(CH3)2Cl* on the clean face didn't stay as they were. The lowest of those became Al(CH3)Cl* + CH3*, 0.35 eV below the given state, which may be short-lived."]}, "run_times": ["a search for a fragment's layers with the learned potential PET-MAD (174 atoms): 5,195 s on 16 vCPUs (AMD EPYC).", "anneals by molecular dynamics, and relaxations with a learned potential, and not DFT (129 atoms): 114 s on one shared H100.", "relaxations with a learned potential, and not DFT (129 atoms): 2 s on one shared H100.", "rev-vdW-DF2 relaxation of a slab in our DFT code, 5 runs (129 atoms): 82 to 131 s each on 16 vCPUs (AMD EPYC).", "rev-vdW-DF2 single point on a slab in our DFT code, with a search for lower electronic states, 3 runs (129 to 139 atoms): 26 to 311 s each on 16 vCPUs (AMD EPYC).", "a search for a fragment's poses with the learned potential PET-MAD (94 atoms): 1,115 s on 16 vCPUs (Intel Xeon).", "a search for a step's saddles with the learned potential PET-MAD, 2 runs (94 to 139 atoms): 691 to 1,903 s each on 16 vCPUs (AMD EPYC).", "a search for a fragment's poses among spectators with the learned potential PET-MAD (139 atoms): 1,446 s on 16 vCPUs (Intel Xeon).", "rev-vdW-DF2 search for a saddle and its ends in our DFT code, with the learned potential PET-MAD choosing the steps (139 atoms): 2,390 s on 16 vCPUs (Intel Xeon).", "r²SCAN+rVV10 single point on a slab in our DFT code, with a search for lower electronic states, 2 runs (129 to 139 atoms): 182 to 426 s each on 16 vCPUs (AMD EPYC, Intel Xeon).", "optB88-vdW single point on a slab in our DFT code, with a search for lower electronic states, 2 runs (129 to 139 atoms): 47 to 73 s each on 16 vCPUs (AMD EPYC).", "RPBE single point on a slab in our DFT code, with a search for lower electronic states, 2 runs (129 to 139 atoms): 41 to 43 s each on 16 vCPUs (AMD EPYC).", "rev-vdW-DF2 force constants of an adsorbate by finite differences in our DFT code, 2 runs (139 atoms): 882 to 1,249 s each on 16 vCPUs (Intel Xeon)."]}